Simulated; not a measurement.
{"formula": "Ba3W2O9", "space_group": "R-3m", "property": "spin–orbit splittings at the band edges", "method": {"name": "r²SCAN with spin–orbit coupling", "program": "dft", "known_error": "In our tests on 11 semiconductors with no atom heavier than tellurium, r²SCAN's split-off energies were typically 5% under the measured ones (in Carrier and Wei, arXiv:cond-mat/0403409), while its gaps are usually too narrow, and its spin splittings have had only one test against measurement (Sakano et al., arXiv:1205.3005)."}, "notes": ["The bands, and so the gap, were made self-consistent with spin–orbit coupling, with no atom moved.", "The crystal has an inversion, which with time reversal keeps every level twofold, so no band's spins are split.", "Coordinates of k are in the reciprocal axes of the conventional cell.", "The remaining notes are on the crystal's structure and ground state.", "In a wide-gap oxide of Ti, V, Nb, Ta, Mo or W, the gap in r²SCAN is typically 0 to 15% below the measured edge of absorption, by our tests."], "values": {"r²SCAN_gap_without_the_coupling_eV": 3.16, "r²SCAN_gap_with_the_coupling_eV": 3.09, "valence_top_at": "near k = (0.25, 0, 0.25)", "conduction_bottom_at": "Γ", "valence_spin_splitting_meV": 0, "valence_spin_splitting_coefficient_α_eV_Å": 0, "conduction_spin_splitting_meV": 0, "conduction_spin_splitting_coefficient_α_eV_Å": 0}, "structure": {"cell": {"a": 5.742, "c": 20.9}, "sites": [["Ba", "3a", 0, 0, 0], ["Ba", "6c", 0, 0, 0.2122], ["W", "6c", 0, 0, 0.3944], ["O", "9e", 0.5, 0, 0], ["O", "18h", 0.1584, 0.8416, 0.5624]], "relaxed_in": "r²SCAN", "starting_structure": "a calculated one from the Open Quantum Materials Database"}, "ground_state": {"method": "r²SCAN", "program": "dft", "energy_above_hull_meV_per_atom": 0, "magnetic_order": "none"}, "notes_on_the_results": {"notes": ["Without the coupling, neither edge is a threefold level that lies clear of the other bands, so no split-off energy is given."]}, "run_times": {"this_property": ["r²SCAN+SOC single point with band energies (14 atoms, 4×4×4 k-mesh, with a search for the band edges over many further k-points): 9 s on 16 vCPUs (AMD EPYC)."]}}